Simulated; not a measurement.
{"formula": "YScZn4", "space_group": "F-43m", "property": "relaxed structure and formation energy", "method": {"name": "r²SCAN", "program": "dft", "known_error": "On alloys and other crystals with few anions or none in our tests, it missed measured formation enthalpies by 0.05 eV per atom and volumes by 1.5% on average. Its competing phases and elements may have used any of our builds. Put on one zero, their energies agreed within 0.13 meV per atom in nine of ten, but about one magnetic run in fifty ended in another state."}, "notes": ["A learned potential took the relaxation's first steps, and DFT finished it. No distortion of lower symmetry was looked for, except any that an order of spins or orbitals brings, so the crystal may be unstable against one.", "The hull is built from a list of measured and predicted phases of these elements, in the same method. Most of those were relaxed by a learned potential and then loosely by DFT, which in a few left the potential's cell as it was.", "In our tests the cohesive energies of 22 transition metals missed by 0.4 eV per atom on average, and a compound carries its elements' errors in proportion.", "The states at the Fermi level are averaged over about 0.1 eV.", "The formation energy is relative to hcp Y (ferromagnetic in r²SCAN, unlike the real metal; the moments lower that metal by about 40 meV per Y atom), hcp Sc (ferromagnetic in r²SCAN, unlike the real metal; the moments lower that metal by about 40 meV per Sc atom) and hcp Zn."], "structure": {"cell": {"a": 7.516}, "sites": [["Y", "4a", 0, 0, 0], ["Sc", "4c", 0.25, 0.25, 0.25], ["Zn", "16e", 0.6246, 0.6246, 0.6246]], "relaxed_in": "r²SCAN", "before_relaxation": {"source": "a calculated one from the Alexandria database", "space_group": "F-43m", "cell": {"a": 7.589}, "sites": [["Y", "4a", 0, 0, 0], ["Sc", "4c", 0.25, 0.25, 0.25], ["Zn", "16e", 0.6246, 0.6246, 0.6246]]}}, "values": {"formation_energy_eV_per_atom": -0.377, "energy_above_hull_meV_per_atom": 62, "cohesive_energy_eV_per_atom": 2.72, "band_gap_eV": 0.0, "states_at_fermi_level_per_eV_per_atom": 0.64, "unenhanced_sommerfeld_coefficient_mJ_per_K2_per_mol_of_atoms": 1.5, "density_g_per_cm3": 6.19, "volume_Å3_per_atom": 17.69, "magnetic_order": "none", "dimensions_of_bonding": 3, "is_polar": false, "nearest_neighbours_Å": {"Zn–Zn": 2.65, "Sc–Zn": 3.12, "Y–Zn": 3.12}, "neighbours": {"Y": "12 Zn at 3.12 Å and 4 Sc at 3.25 Å", "Sc": "12 Zn at 3.12 Å and 4 Y at 3.25 Å", "Zn": "6 Zn (3 at 2.65 and 3 at 2.67 Å), 3 Sc at 3.12 Å and 3 Y at 3.12 Å [icosahedron]"}, "lowest_mixture_of_other_formulas": [{"formula": "ScZn2", "space_group": "P6/mmm", "share_of_atoms": 0.5, "formation_energy_eV_per_atom": -0.407, "structure_is_by_analogy": true}, {"formula": "YZn2", "space_group": "Imma", "share_of_atoms": 0.5, "formation_energy_eV_per_atom": -0.453, "structure_is_by_analogy": true}], "energy_above_that_mixture_meV_per_atom": 53}, "notes_on_the_results": {"notes": ["The crystal lies 62 meV per atom above another structure of this formula, one built by analogy with a form of YMgZn₄, in space group P6/mmm. That structure has a formation energy of −0.439 eV per atom and 18.6 Å³ per atom, and is listed with 6 atoms in its primitive cell. On its own mesh of k-points, that structure's gap is zero in r²SCAN.", "No lower state came from starting with parallel or opposed spins."]}, "run_times": {"relaxation_and_ground_state": ["The learned potential PET-MAD, first guess at the structure, which DFT may not use (6 atoms): 9 s on 4 vCPUs (AMD EPYC).", "r²SCAN single point, 10 runs: from 7 s (6 atoms, 432 k-points, light settings) to 42 s (12 atoms, 256 k-points, spin-polarised, light settings) on 4 vCPUs (Intel Xeon), summing to 2.5 min.", "r²SCAN relaxation (6 atoms, 7×7×7 k-mesh, 4 steps): 10 s on 4 vCPUs (Intel Xeon).", "r²SCAN single point with band energies (6 atoms, 432 k-points, bands at 83 k-points): 14 s on 4 vCPUs (Intel Xeon).", "Together these used 12 vCPU-minutes."]}}